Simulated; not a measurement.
{"formula": "Ac2HfP2N6", "space_group": "R-3m", "property": "electric field gradients and quadrupole couplings", "method": {"name": "r²SCAN", "program": "dft", "known_error": "In our tests on 74 crystals, 83 quadrupole couplings of various elements lay typically 10% from the measured ones, and within 25% four times in five, though small ones can be far off."}, "notes": ["The gradients are for atoms at rest. Vzz is the tensor's principal value of largest size. A coupling is the size of eQVzz/h, for the isotope's tabulated quadrupole moment Q (Stone, IAEA, INDC(NDS)-0833, 2021).", "Spin–orbit coupling is left out, which can move the gradients at and beside Hf. In our tests it moved some heavy elements' by next to nothing, and Bi's in Bi₂Se₃ by over half.", "We haven't compared a gradient at Ac with measurement, so the known error doesn't cover it.", "The remaining notes are on the crystal's structure and ground state.", "The gap in r²SCAN is typically 20 to 30% too narrow, by our tests.", "With spin–orbit coupling a gap in r²SCAN is usually too narrow, so it needn't be nearer the real one than the gap without."], "values": {"sites": {"Ac": {"Vzz_1e21_V_per_m2": 33.8, "asymmetry": 0.0}, "Hf": {"Vzz_1e21_V_per_m2": 0.8, "asymmetry": 0.0, "isotope": "177Hf", "quadrupole_coupling_size_MHz": 65.1, "highest_NQR_line_MHz": 14.0}, "P": {"Vzz_1e21_V_per_m2": -2.07, "asymmetry": 0.0}, "N": {"Vzz_1e21_V_per_m2": 1.61, "asymmetry": 0.52, "Vzz_axis": "at 19° to its shortest bond (to P)", "isotope": "14N", "quadrupole_coupling_size_MHz": 0.795, "highest_NQR_line_MHz": 0.7}}}, "structure": {"cell": {"a": 5.686, "c": 16.475}, "sites": [["Ac", "6c", 0, 0, 0.2332], ["Hf", "3a", 0, 0, 0], ["P", "6c", 0, 0, 0.4363], ["N", "18h", 0.1593, 0.8407, 0.588]], "relaxed_in": "r²SCAN", "starting_structure": "a calculated one from the Alexandria database"}, "ground_state": {"method": "r²SCAN", "program": "dft", "energy_above_hull_meV_per_atom": 0, "magnetic_order": "none"}, "notes_on_the_results": {"notes": ["By Löwdin's projections, N's p orbital along the axis of Vzz holds 1.38 electrons, and the two across it 1.48 each on average. These counts move charge from anions to cations, so they compare only between sites with like neighbours, and to about 0.03 electron. In our tests an imbalance of under 0.2 electron followed the gradient poorly."]}, "run_times": {"this_property": ["r²SCAN single point with electric field gradients (11 atoms, 320 k-points): 25 s on 4 vCPUs (Intel Xeon).", "r²SCAN single point (11 atoms, 320 k-points): 32 s on 4 vCPUs (Intel Xeon).", "Together these used 3.8 vCPU-minutes."]}}